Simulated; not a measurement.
{"formula": "Al4CO4", "space_group": "Cmc2_1", "property": "surface energy and band edges", "of": {"face": "(0 2 1)", "terminations": ["O, with Al at 0.30 Å beneath it as cut", "Al, with O at 0.43 Å beneath it as cut"]}, "method": {"name": "r²SCAN on a slab", "program": "dft"}, "notes": ["The cut breaks 6.9 Al–O (1.75 to 1.81 Å) and 1.7 Al–C (1.94 Å) bonds per nm², for the two new faces together.", "The slab's two sides differ, so its energy and stress are their means, and any pair of numbers is in the order of the terminations.", "The slab is bare and stoichiometric. A learned potential (PET-OMat) chose its cut.", "The remaining notes are on the crystal's structure and ground state.", "The gap in r²SCAN is typically 20 to 30% too narrow, by our tests."], "caution": "Some of these results are doubtful; see the notes after them.", "values": {"mean_surface_energy_J_per_m2": null, "ionisation_energy_eV": null, "electron_affinity_eV": null}, "structure": {"cell": {"a": 5.737, "b": 8.538, "c": 9.095}, "sites": [["Al", "4a", 0, 0.0619, 0], ["Al", "4a", 0, 0.3986, 0.0804], ["Al", "8b", 0.2288, 0.3359, 0.7904], ["C", "4a", 0, 0.1952, 0.1747], ["O", "4a", 0, 0.1952, 0.8448], ["O", "4a", 0, 0.4419, 0.7008], ["O", "8b", 0.2449, 0.0652, 0.4661]], "relaxed_in": "r²SCAN", "starting_structure": "a measured one from the Crystallography Open Database", "slab": {"atoms": 90, "thickness_A": 19.3, "surface_cell": {"a": 5.74, "b": 10.45, "gamma": 105.9}}}, "ground_state": {"method": "r²SCAN", "program": "dft", "energy_above_hull_meV_per_atom": 0, "magnetic_order": "none"}, "notes_on_the_results": {"notes": ["As cut, the slab has an electric field inside, from a polar cut or from charge that passes between its sides, and it wasn't relaxed. Another termination of this face needn't have one. Such a field tilts a slab's levels, and makes its energy depend on its thickness. So its figures are unreliable, and none is given as a value."], "on_the_method": {"known_error": "None applies, since it gives no value."}}, "run_times": {"this_property": ["The learned potential PET-OMat, screening and relaxations of candidate slabs, 4 runs (at most 128 atoms): from 1.7 min (1 face) to 5.7 min (14 faces) on 16 vCPUs, summing to 14 min.", "r²SCAN relaxation in a fixed cell, 4 runs (cell with vacuum): from 2.4 min (54 atoms, 6 k-points, 4 steps) to 11 min (90 atoms, 15 k-points, 5 steps) on 16 vCPUs (Intel Xeon), summing to 25 min.", "r²SCAN single point, 13 runs: from 28 s (54 atoms, 24 k-points, cell with vacuum) to 19 min (90 atoms, 60 k-points, cell with vacuum) on 16 vCPUs, summing to 45 min.", "r²SCAN single point, 5 runs: from 8 s (18 atoms, 48 k-points) to 61 s (54 atoms, 6 k-points, cell with vacuum) on 4 vCPUs (Intel Xeon), summing to 2.2 min.", "r²SCAN single point with band energies, 2 runs (90 atoms, bands at 18 k-points, cell with vacuum): 5.0 min (24 k-points) and 6.1 min (12 k-points) on 16 vCPUs (Intel Xeon).", "r²SCAN single point with band energies (18 atoms, 32 k-points, bands at 1 k-point): 9 s on 4 vCPUs (Intel Xeon).", "HSE06 single point with band energies (18 atoms, 32 k-points, bands at 2 k-points): 31 s on 16 vCPUs (Intel Xeon).", "HSE06 single point, 2 runs (54 atoms, cell with vacuum): 6.2 min (6 k-points) and 22 min (8 k-points) on 16 vCPUs.", "Together these used 33 vCPU-hours.", "These runs were for 5 cuts of its faces together."]}}